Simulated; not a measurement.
{"formula": "Pb4Zr3TiO12", "space_group": "P1", "property": "point defect", "of": {"defect": "Nb on Zr's site", "site": ["Zr", "1a", 0.1369, 0.6946, 0.3721]}, "method": {"name": "r²SCAN supercell at one k-point, searched from several starting structures in PBEsol, relaxed in VASP, given its energies by single points in our DFT code, corrected for its size, and set against HSE06's band edges", "program": "VASP 6.6.1 for the supercells' structures, with our DFT code for their energies, our DFT code for the band edges and the permittivity, and pydefect 0.10.1 for the correction", "known_error": "Twenty donors' levels were 0.15 eV from measured ones on average, but the seven deeper than 0.1 eV were 0.4 off and the worst 1.4; formation energies were 0.5 eV off for Schottky and Frenkel pairs, nearly all in halides, and a like calculation of neutral oxygen vacancies was 0.8 eV off. All those tests but the oxygen vacancies' had VASP's energies for the supercells, and not our DFT code's. The cells weren't relaxed again in our DFT code, which would usually change the energies only slightly."}, "notes": ["Where Nb has a partly filled d or f shell, its levels are less sure, since r²SCAN misplaces such a shell.", "Each charge's spin was chosen at a k-point that splits degenerate levels, and in PBEsol unless another came close there, so a higher one may be the true one. Only the nearest neighbours are listed, so longer bonds may be left out. In such a compound of Pb and Ti, HSE06's gap may be too wide as well as too narrow, and the levels' depths err with it. The edges' error also passes into the formation energies of charged states, and of those with a shallow or localised carrier.", "The remaining notes are on the crystal's structure and ground state.", "In a wide-gap oxide of Ti, V, Nb, Ta, Mo or W, the gap in r²SCAN is typically 0 to 15% below the measured edge of absorption, by our tests.", "With spin–orbit coupling a gap in r²SCAN is usually too narrow, so it needn't be nearer the real one than the gap without."], "caution": "Some of these results are doubtful; see the notes after them.", "structure": {"cell": {"a": 5.81, "b": 5.876, "c": 10.075, "alpha": 73.4, "beta": 90.15, "gamma": 60.12}, "sites": [["Pb", "1a", 0, 0, 0], ["Pb", "1a", 0.2376, 0.5019, 0.7444], ["Pb", "1a", 0.4798, 0.0087, 0.476], ["Pb", "1a", 0.7277, 0.5178, 0.2364], ["Zr", "1a", 0.1369, 0.6946, 0.3721], ["Zr", "1a", 0.6442, 0.6903, 0.8777], ["Zr", "1a", 0.892, 0.1885, 0.6255], ["Ti", "1a", 0.3901, 0.1994, 0.1219], ["O", "1a", 0.0122, 0.8871, 0.5159], ["O", "1a", 0.0321, 0.3847, 0.0228], ["O", "1a", 0.0361, 0.3901, 0.4848], ["O", "1a", 0.2971, 0.8864, 0.7402], ["O", "1a", 0.3059, 0.9024, 0.2602], ["O", "1a", 0.3111, 0.3876, 0.2541], ["O", "1a", 0.5038, 0.9061, 0.0148], ["O", "1a", 0.5144, 0.39, 0.5116], ["O", "1a", 0.5263, 0.3901, -0.0004], ["O", "1a", 0.7748, 0.9036, 0.2382], ["O", "1a", 0.8227, 0.8853, 0.7706], ["O", "1a", 0.82, 0.3858, 0.7708]], "relaxed_in": "r²SCAN", "starting_structure": "a calculated one from the Materials Project"}, "values": {"host_band_gap_eV": 3.97, "stable_charges": [1, 0, -1], "transition_levels": [{"charges": "+1/0", "above_valence_band_eV": null, "below_conduction_band_eV": null}, {"charges": "0/-1", "above_valence_band_eV": null, "below_conduction_band_eV": null}], "formation_energy_with_fermi_level_at_valence_band_top_eV": {"+1": -2.46, "0": null, "-1": 4.55}, "formation_energy_with_fermi_level_in_mid_gap_eV": -0.47, "growth_for_these_energies": {"favours_the_defect": "most", "chemical_potentials_from_elements_at_0_K_eV": {"Nb": -4.46, "Zr": -6.24}, "in_equilibrium_with": ["the phases into which the crystal would decompose, in its place", "elemental Pb", "solid PbO from the Materials Project", "solid ZrO₂ from the Materials Project", "solid Pb₁₄Nb₁₀O₃₉ from the Materials Project"]}, "unpaired_electrons": {"+1": 0, "0": 1, "-1": 2}}, "ground_state": {"method": "r²SCAN", "program": "our DFT code", "energy_above_hull_meV_per_atom": 35, "magnetic_order": "none"}, "notes_on_the_results": {"notes": ["Charges from +1 to −1 were calculated, in a supercell of 60 atoms whose images lie 10.1 Å apart. There, at one mean-value k-point, away from Γ, VASP relaxed 14 defect structures with PBEsol, and then, with r²SCAN, the best at each charge that the defect held. A relaxation stops, often at its first step in the second functional, once it is predicted to gain under 4 meV more in the first or 8 meV in the second, and that gain is counted. One that runs out of steps may have up to 50 meV left. The size correction (after Kumagai and Oba) uses a static permittivity of 36 to 136 by axis. Of three sites it is on the one that is lowest at a charge of +1, by 0.04 and 0.05 eV in PBEsol. Its other charges were started only there, and on another site its levels may differ.", "Aligned by the mean electrostatic potential, HSE06's valence-band top lies 0.44 eV below r²SCAN's, and its conduction-band bottom 0.37 eV above r²SCAN's, whose gap is 3.17 eV with the supercell's settings. These values leave out spin–orbit coupling, which narrows the ground state's gap by 0.10 eV. Unless it is said below, a deep level stays put while those edges move, so its depth changes by that edge's shift.", "The formation energies and levels are from single points in our DFT code with r²SCAN, at the same k-point, on the structures that VASP relaxed: the perfect cell's and the defect's at charges of +1, 0 and −1, and also as the trapped electron distorts it. The elements' energies are our DFT code's too, as the chemical potentials are. The structures, the spins, the orbitals that decide which states count and the relaxation that follows a capture are VASP's. So are r²SCAN's own gap and band edges above, and the energy by which the perfect crystal traps a carrier, which therefore compares only roughly with the energies here.", "The charges' crossing (+1/−1) lies 3.51 eV above the valence-band top.", "At a charge of +1, it has 6 O at 1.90 to 2.26 Å, where Zr had 6 O at 2.01 to 2.26 Å. At a charge of −1, with two unpaired electrons and 86% of the atoms' spin on one Nb and three Ti, it has 6 O at 1.98 to 2.16 Å, where Zr had 6 O at 2.01 to 2.26 Å. At a charge of 0 the defect has the localised electron. 82% of its orbital is on one Ti. The Ti's 6 bonds to O, of 1.87 to 2.23 Å, change by between −0.08 and +0.18 Å.", "These energies put the crystal 35 meV per atom above its competing phases of other formulas, so it is taken as level with them, which narrows the chemical potentials' range or fixes them.", "The following capture's numbers are only for information, and aren't settled, since the energy of one of its two charges isn't. At a charge of 0 the defect can capture a hole from the valence-band top, which frees 3.34 eV. The atoms then move, by 3.4 amu^½ Å in mass-weighted distance, and give 0.80 eV to phonons, so the emission peaks at 2.54 eV. Of that relaxation, 0.28 eV is the correction for the cell's size, mostly for the ions' polarisation beyond it. The motion and its forces are only those within the cell. By the forces that set off that motion, the phonons' mean energy is 71 meV, and so the Huang–Rhys factor is 11. That makes the band 0.56 eV wide at half its height in the cold, and 0.60 eV at 300 K. The two states' parabolas cross 2.0 eV up, which is the classical barrier to capture without light. Any error in HSE06's gap passes into these energies.", "An electron traps itself beside it by 0.67 eV, and in the perfect crystal by 0.60 eV, both by VASP, so the defect hardly binds it, and the energy and levels at a charge of 0 aren't counted.", "These numbers aren't settled, and are only for information. With the Fermi level at the valence-band top, the formation energy came out at 0.88 eV at a charge of 0. A localised carrier's energy is from an orbital of the distorted cell without it, and moves with its band edge from r²SCAN to HSE06. Counted from the valence-band top, the runs put the level (+1/0) at 3.34 eV and the level (0/−1) at 3.68 eV.", "O₂ is taken as no richer than at 1000 K and 1 bar, and all else is at 0 K. With the Fermi level less than 2.46 eV above the valence-band top its energy is below zero, so it would form until it had pushed the Fermi level back.", "Another form of this crystal is 4 meV per atom lower, so this one may be unstable to a distortion that this supercell can't hold."]}, "run_times": {"this_property": ["Our DFT code, r²SCAN single point, 6 runs: from 22 s (60 atoms, 1 k-point) to 94 s (60 atoms, 1 k-point, spin-polarised) on 4 vCPUs (Intel Xeon), summing to 5.3 min.", "Our DFT code, HSE06 single point with band energies (20 atoms, 24 k-points, bands at 3 k-points): 2.1 min on 16 vCPUs (AMD EPYC).", "Our DFT code, r²SCAN single point with band energies (20 atoms, 75 k-points, bands at 4 k-points): 14 s on 16 vCPUs (AMD EPYC).", "Our DFT code, r²SCAN single point with band energies (20 atoms, 75 k-points, bands at 13 k-points): 1.8 min on 4 vCPUs (Intel Xeon).", "Our DFT code, r²SCAN DFPT Γ-point phonons, permittivity and Born charges with their ground state (20 atoms, 32 k-points, further k-points of its own for the field's response): 1.8 min on 16 vCPUs (AMD EPYC).", "Our DFT code, r²SCAN DFPT Γ-point phonons with their ground state (20 atoms, 140 k-points): 4.0 min on 16 vCPUs (AMD EPYC).", "pydefect, finite-size charge corrections, 22 runs: 1 to 3 s each on 4 vCPUs, summing to 45 s.", "Its runs, timed or not, include those on the perfect crystal, and any on an element, but not those behind its hull of competing phases."]}}